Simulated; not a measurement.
{"formula": "Ba3Ta2Se9", "space_group": "P2_1/c", "property": "the band gap as a Kohn–Sham gap plus an explicit derivative discontinuity", "method": {"name": "the GLLB-SC potential, starting from the crystal as relaxed in r²SCAN+rVV10", "program": "GPAW 26.7.0", "run_in": "GLLB-SC", "in_general": "Kuisma and colleagues' potential (2010) models exact exchange, and jumps when an electron is added. It runs self-consistently on the ground state's structure, in any antiferromagnetic order, without spin–orbit coupling. Against measured gaps (Tran and Blaha's list, 2017), at measured cells, ours err by 0.35 eV without bias for 29 common s–p semiconductors. They average 0.8 eV too high for 19 wide-gap insulators, and 0.9 too low for four copper(I) compounds. GPAW gives the levels and the discontinuity, and our own scripts find the band edges. Any check in JDFTx uses pseudopotentials from an atomic solver of our own, since it can't read GPAW's files."}, "structure": {"cell": {"a": 7.366, "b": 12.394, "c": 17.605, "beta": 97.38}, "sites": [["Ba", "4e", 0.2381, 0.0871, 0.0848], ["Ba", "4e", 0.2475, 0.0638, 0.4175], ["Ba", "4e", 0.2505, 0.7477, 0.7472], ["Ta", "4e", 0.2163, 0.0624, 0.8508], ["Ta", "4e", 0.2757, 0.0682, 0.6527], ["Se", "4e", -0.0006, 0.0232, 0.2501], ["Se", "4e", 0.0073, 0.652, 0.5808], ["Se", "4e", 0.0084, 0.1932, 0.6175], ["Se", "4e", 0.195, 0.5841, 0.0703], ["Se", "4e", 0.2467, 0.2304, 0.7553], ["Se", "4e", 0.3185, 0.5787, 0.4385], ["Se", "4e", 0.4624, 0.21, 0.8798], ["Se", "4e", 0.4954, 0.5136, 0.2566], ["Se", "4e", 0.4897, 0.1611, 0.5816]], "relaxed_in": "r²SCAN+rVV10", "starting_structure": "a measured one from the Crystallography Open Database"}, "values": {"band_gap_in_GLLB-SC_in_eV": 2.15, "excess_of_the_least_direct_gap_over_the_band_gap_in_GLLB-SC_in_eV": 0}, "notes_on_the_results": {"notes": ["Band gap in GLLB-SC, by GPAW, on the structure that r²SCAN+rVV10 gave: 2.15 eV, direct, at Γ.", "The Kohn–Sham levels lie 1.53 eV apart, and the derivative discontinuity raises the empty ones by 0.61 eV.", "Band gap in r²SCAN+rVV10 itself, by our DFT code in the ground state: 1.51 eV, direct, at Γ."]}, "run_times": {"this_calculation": ["GPAW, GLLB-SC ground state and band-edge search (56 atoms, 6 k-points): 4.5 h on 16 vCPUs (Intel Xeon)."]}}